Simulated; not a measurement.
{"material": "amorphous Si₆₁Al₁₅Mg₁₃Ca₁₁ oxynitride with 45% N", "nominal_atomic_percent": {"Al": 6.31, "Ca": 4.63, "Mg": 5.47, "N": 26.06, "O": 31.85, "Si": 25.68}, "how_its_cells_were_made": "The learned potential PET-MAD-S 1.6 cooled 6 melts of about 101 atoms (starting temperature 3400 to 4200 K) at 74 to 92 K/ps, with its pressure corrected to DFT's, to 45% of their starting temperature, and then to 300 K in a few ps. VASP, in r²SCAN+rVV10 without spin, then relaxed each glass's atoms and volume at 0 K. Springs kept the hot anions from pairing. So fast a quench leaves more disorder than a real glass has, and the composition may really crystallise or unmix.", "cell": "Number 4 of 6. One cell's values scatter about the glass's.", "atoms_in_the_cell": {"Al": 6, "Ca": 5, "Mg": 6, "N": 26, "O": 33, "Si": 26}, "structure": {"method": "A learned potential's quench, last relaxed in r²SCAN+rVV10 by our DFT code.", "cubic_cell_side_angstrom": 10.766, "positions_angstrom": {"Al": [[10.27, 6.54, 5.59], [2.57, 10.03, 4.5], [1.24, 4.29, 1.37], [1.33, 7.93, 9.49], [5.08, 3.45, 9.57], [8.83, 4.21, 5.65]], "Ca": [[1.05, 8.11, 1.86], [6.43, 6.74, 10.69], [2.97, 1.04, 7.28], [9.22, 9.85, 10.35], [8.55, 5.36, 2.7]], "Mg": [[5.17, 7.12, 2.87], [10.46, 1.86, 8.26], [5.2, 8.6, 8.21], [0.98, 0.65, 2.41], [3.84, 0.55, 2.15], [9.65, 9.35, 4.03]], "N": [[4.66, 10.33, 0.47], [0.12, 8.18, 5.2], [4.64, 2.38, 2.71], [7.65, 9.3, 3.58], [1.0, 2.18, 6.43], [3.96, 1.96, 9.62], [9.54, 6.56, 7.44], [1.3, 4.78, 7.95], [6.58, 6.78, 8.18], [1.33, 1.11, 9.39], [3.09, 3.6, 4.57], [10.55, 0.76, 4.13], [2.24, 9.19, 10.55], [10.04, 10.47, 6.76], [6.45, 0.54, 9.8], [4.19, 4.98, 8.93], [0.73, 3.0, 2.75], [7.77, 8.6, 6.26], [5.14, 2.06, 5.8], [0.7, 4.87, 5.2], [7.37, 9.12, 0.72], [9.83, 3.84, 7.19], [1.61, 10.39, 5.98], [2.1, 3.81, 10.58], [7.36, 0.59, 7.05], [6.36, 2.89, 8.31]], "O": [[5.79, 10.16, 5.31], [3.48, 8.75, 5.15], [0.18, 10.49, 0.84], [3.39, 0.81, 4.24], [4.34, 10.35, 8.35], [2.32, 1.14, 0.89], [3.89, 7.9, 1.66], [8.44, 6.13, 0.49], [8.84, 1.33, 9.14], [9.28, 3.35, 4.2], [7.27, 1.3, 4.27], [1.03, 8.51, 7.92], [10.12, 5.04, 9.74], [4.26, 7.13, 7.04], [5.25, 4.79, 6.55], [6.97, 7.01, 2.3], [4.69, 7.98, 9.93], [7.08, 3.37, 2.49], [2.22, 5.05, 2.77], [2.13, 9.91, 2.83], [3.67, 6.32, 4.45], [8.84, 5.82, 4.88], [10.55, 7.67, 10.41], [6.66, 0.81, 1.74], [0.09, 5.63, 1.37], [5.57, 3.93, 0.43], [2.09, 6.45, 9.9], [7.3, 3.53, 5.82], [4.97, 5.01, 2.75], [8.43, 8.95, 8.47], [9.54, 8.18, 2.28], [5.74, 7.6, 4.79], [9.03, 1.73, 2.23]], "Si": [[7.32, 1.46, 8.6], [6.01, 3.35, 6.69], [1.45, 3.97, 4.0], [8.06, 7.45, 7.58], [0.35, 0.76, 5.75], [7.48, 1.76, 2.74], [6.79, 8.89, 4.91], [6.43, 10.48, 0.56], [7.89, 8.4, 2.18], [1.47, 10.72, 10.66], [5.15, 5.86, 7.78], [2.46, 5.02, 9.26], [10.05, 2.22, 3.42], [4.14, 2.24, 4.34], [10.27, 5.19, 8.16], [5.52, 3.58, 1.99], [3.85, 8.76, 0.29], [8.43, 9.98, 7.11], [9.96, 6.2, 0.1], [0.55, 9.15, 6.51], [3.62, 4.93, 3.67], [4.75, 0.44, 9.66], [6.42, 0.86, 5.61], [0.72, 3.84, 6.6], [2.4, 2.17, 10.26], [4.23, 7.45, 5.45]]}}, "density": {"method": "The volume that VASP's r²SCAN+rVV10 gave after the learned potential's quench.", "known_error": "It was 4% from the measured density (root mean square) in 45 oxide glasses and dense films.", "g_per_cm3": 2.83}, "thermal_conductivity": {"method": "Calculated by the harmonic theory of Allen and Feldman, in r²SCAN+rVV10 without spin, by our plane-wave PAW DFT code. That relaxed the cell's atoms again at its volume, to 0.003 eV/Å, and found its force constants by perturbation theory, at 500 eV and Γ. They were interpolated to 4×4×4 wavevectors, with the long-ranged forces of the Born charges. A mode's diffusivity sums its couplings to the others by the heat flux, and we gave that sum's delta function a Gaussian's standard deviation of 1.5 meV, which is four spacings of the lower half of the modes. The modes have Bose–Einstein statistics, and the structure is frozen at every temperature. Anharmonicity, the long free paths of sound waves, any electrons' heat and a film's interfaces are left out.", "known_error": "It usually reads low, and it failed its check on films. For about 55 bulk oxide glasses at room temperature, it gave a median 0.8 of the measured value, and 0.65 to 1.1 for eight in ten. About a quarter of those were measured as diffusivities, which we multiplied by our own heat capacities. For 19 oxide and nitride films the median was 0.8 too, but that range was 0.5 to 1.6, and it predicted the changes between one laboratory's films no better than assuming none. In–Zn and In–Ga–Zn oxides read 0.45 to 0.75, and no oxide of Hf or Zr could be checked. Other temperatures are nearly unchecked, and the cold values can be much lower still, as Si₃N₄'s was at 100 K.", "at_300_k_w_per_m_k": 1.08, "along_x_y_and_z_at_300_k_w_per_m_k": [1.09, 1.13, 1.02], "by_temperature_w_per_m_k": {"100 K": 0.479, "150 K": 0.709, "200 K": 0.874, "250 K": 0.993, "300 K": 1.08, "400 K": 1.2, "500 K": 1.27, "600 K": 1.31}}, "dielectric_response": {"method": "Perturbation theory in r²SCAN+rVV10 by our DFT code, on a shifted 2×2×2 mesh, with the ions' part from the harmonic modes at Γ. One soft mode can dominate that part in a cell.", "known_error": "These weren't themselves checked against measurements. In 356 oxide cells both constants were a median 2% above those of a method in VASP, whose static constant erred by about 25% against measured oxides. That one was 1.6 to 1.8 times too high for five of nine films with much La or Zr, and only 0.4 to 0.6 of the four highest measured constants, those of Nb₂O₅, SrTa₂O₆, LaLuO₃ and a bismuth borate.", "electronic_dielectric_constant": 3.18, "static_dielectric_constant": 8.64, "mean_born_charges_e": {"Al": 2.72, "Ca": 2.47, "Mg": 2.04, "N": -2.24, "O": -1.89, "Si": 3.07}}, "run_times": ["r²SCAN+rVV10 relaxation, perturbation theory with a field and Allen–Feldman sums in our DFT code (102 atoms): 401 s on 16 vCPUs (AMD EPYC)."]}